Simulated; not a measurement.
{"formula": "CuSO4", "space_group": "Pnma", "property": "relaxed structure and ground state", "method": {"name": "vdW-DF3-opt2", "program": "VASP 6.6.1", "in_general": "The crystal is relaxed with density functional theory in VASP, a plane-wave PAW code, using vdW-DF3-opt2, a nonlocal van der Waals functional, with spin. DFT starts from a learned potential's guess (PET-MAD or PET-OMat) where that lies near the starting structure, and from the starting structure too where the guess goes far. A few collinear magnetic orders are tried wherever a moment survives, and the relaxation keeps the starting symmetry unless such an order lowers it. All this is at 0 K, for perfectly ordered crystals, without zero-point energy, spin–orbit coupling or a Hubbard U. VASP gives the energies, forces and stresses, and our own optimiser moves the atoms and the cell, with the stress corrected for the finite cutoff."}, "caution": "Some of these results are doubtful; see the notes after them.", "structure": {"cell": {"a": 8.427, "b": 6.658, "c": 4.886}, "sites": [["Cu", "4a", 0, 0, 0], ["S", "4c", 0.1839, 0.25, 0.4506], ["O", "4c", 0.1357, 0.25, 0.7385], ["O", "4c", 0.3676, 0.25, 0.4274], ["O", "8d", 0.1321, 0.0625, 0.3124]], "relaxed_in": "vdW-DF3-opt2", "starting_structure": "a measured one from the Crystallography Open Database", "before_relaxation": {"space_group": "Pnma", "cell": {"a": 8.409, "b": 6.709, "c": 4.833}, "sites": [["Cu", "4a", 0, 0, 0], ["S", "4c", 0.1836, 0.25, 0.4498], ["O", "4c", 0.1293, 0.25, 0.7353], ["O", "4c", 0.3646, 0.25, 0.4385], ["O", "8d", 0.1328, 0.0674, 0.3083]]}}, "values": {"volume_Å3_per_atom": 11.42, "density_g_per_cm3": 3.87, "formation_energy_eV_per_atom": -1.142, "band_gap_eV": 0.39, "least_direct_gap_eV": 0.52, "magnetic_order": "antiferromagnetic", "net_spin_moment_μB_per_formula_unit": 0.0, "largest_atomic_spin_moment_μB": 0.56}, "measured": ["Measured at an unlisted temperature: a = 8.409 Å, b = 6.709 Å and c = 4.833 Å (Wildner and Giester, Mineralogy and Petrology, 1988; COD 9009830). The relaxed volume is 0.5% larger. In the measured cell, the relaxed fractional coordinates put every atom within 0.06 Å of its measured place."], "notes_on_the_results": {"notes": ["Relaxed CuSO₄: space group Pnma, 24 atoms in the primitive cell, 11.42 Å³ per atom, 3.87 g/cm³", "Neighbours: Cu has 6 O (2 at 1.93, 2 at 2.03 and 2 at 2.39 Å) [CuO₆ octahedron, uneven bonds, angles 78 to 102°]. S has 4 O (1 at 1.46, 2 at 1.48 and 1 at 1.55 Å). O1 has 1 S at 1.46 Å and 2 Cu at 2.39 Å. O2 has 1 S at 1.55 Å and 2 Cu at 2.03 Å. O3 has 1 S at 1.48 Å and 1 Cu at 1.93 Å (S–O–Cu 135°). The shortest Cu–Cu distance is 3.33 Å.", "Formation energy: −1.142 eV per atom, from fcc Cu (space group Fm-3m), orthorhombic S₈ (space group Fddd) and O₂ molecules.", "Magnetism: antiferromagnetic, with no net moment. Spins are opposed in all of the Cu–Cu pairs at 3.33 Å. The spins form alternating (010) layers, 3.3 Å apart. The moments within atomic spheres, whose radii are about 0.4 of each atom's shortest bond and so grow with it, are Cu ±0.56 μB.", "This is the lowest state found from 13 collinear starts. On the structure relaxed from parallel spins, rougher runs with fewer k-points give the states these energies in meV per Cu, by the share of Cu–Cu pairs that are opposed: all at 3.32 Å, 2/3 at 4.87 Å and none at 6.63 Å, −30; this order (all at 3.32 Å, none at 4.87 Å and none at 6.63 Å), −28; all at 3.32 Å, 1/3 at 4.87 Å and none at 6.63 Å, −25; half at 3.32 Å, 2/3 at 4.87 Å and all at 6.63 Å, −17.0; parallel, 0. With each relaxed and with the full k-points, this state lies 31 meV per Cu below parallel spins. The order that is lowest in the list has no final run to set against this one, so the pattern of the opposed spins is in doubt. The list leaves out further states, from −21 up. In the list, the state at 0 is a metal.", "Band gap (vdW-DF3-opt2): 0.39 eV, indirect, from a point near k = (0, 0, 0.43) to the zone-boundary point k = (0, 0.5, 0). The least direct gap is 0.52 eV, at a point near k = (0.24, 0.26, 0.01). Here k is in the reciprocal axes of the conventional cell."], "on_the_method": {"caveats": ["The order that is lowest in the list has no final run to set against this one, so the pattern of the opposed spins is in doubt."]}}, "run_times": {"this_calculation": ["VASP, vdW-DF3-opt2 single point, 19 runs: from 58 s (24 atoms, 48 k-points, light settings) to 6.7 min (48 atoms, 36 k-points, spin-polarised, light settings) on 32 vCPUs, summing to 64 min.", "The learned potential PET-OMat, finite-difference Hessian to precondition DFT's relaxation, 2 runs (24 atoms): 11 to 12 s each on 4 vCPUs (AMD EPYC).", "VASP, vdW-DF3-opt2 relaxation, 2 runs (24 atoms, spin-polarised): 5.5 min (72 k-points, 5 steps) and 6.7 min (54 k-points, 4 steps) on 32 vCPUs.", "VASP, vdW-DF3-opt2 single point with band energies (24 atoms, 72 k-points, bands at 239 k-points, spin-polarised): 9.9 min on 32 vCPUs (Intel Xeon).", "Together these used 46 vCPU-hours."]}}